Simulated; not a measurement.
{"material": "ZnO with Ca on 8.33% of the cation sites, as a (0001) film at -1% biaxial strain", "wanted": "its permittivity, stiffness and piezoelectric constants", "series": ["ZnO with 4 X on cation sites, in a cell of 48 formula units, as a film at -1% strain: the element X changes", "ZnO with 4 Ca on cation sites, in a cell of 48 formula units, as a film: the strain changes", "ZnO with n Ca on cation sites, in a cell of 48 formula units, as a film at -1% strain: the number n changes"], "method": "Plane-wave PAW DFT in our DFT code, at 0 K, in a neutral periodic cell of 48 formula units, Zn44Ca4O48, with a smooth cutoff centred at 570 eV (510 in HSE06). Structures were searched with the learned potential PET-MAD, and relaxed on the forces of r²SCAN+rVV10. The cations are in one fixed quasi-random arrangement. The film is a bulk cell with no surfaces, whose plane is held at this strain from the same composition's stress-free wurtzite phase (positive is tensile). Its height is free. Values in r²SCAN, PBEsol and LDA are each relaxed again in that functional, on its own lattice. Gaps are between the last filled and the first empty level on four k-points that include Γ, after a search for lower electronic states, and HSE06's are on the r²SCAN+rVV10 structures. Optical permittivities and Born charges are by perturbation theory, on k-points that our DFT code refines. The ions' harmonic response, the stiffness and the Berry phases are by finite differences on a shifted 2×2×2 k-mesh.", "definitions": "Permittivities are relative and at fixed strain, stiffnesses are at fixed field, and piezoelectric constants are the proper ones. All are those of one domain, with no part from moving walls, hopping defects or a change of phase. Axis 3 is c, from a cation to the anion that it bonds along c, and the tensors are averaged about it. d33f = e33/C33 and e31f = e31 − e33·C13/C33 are a clamped film's, kt² = e33²/(e33² + ε₀·ε33·C33), and the sound speed is the longitudinal one at open circuit. Stiffnesses are the slopes of the stress in the strained state, and C13 is that of σ3. The effective polar frequency is that at which one vibration with all the Born charges' strength would give the ions' part of the permittivity. The shifts are means along axis 3, for a field or a strain along it, and linearity is tested only there. Coordinations are Hoppe's effective ones.", "known_errors": ["Mean errors of r²SCAN+rVV10 against measurements at room temperature, with marks that were set beforehand: undoped wurtzites' stiffness, 5% on 15 values (mark 10%); undoped wurtzites' piezoelectric constants, 17% on 6 values (mark 20%); undoped wurtzites' static permittivity, 8% on 5 values (mark 15%); d33 in wurtzite alloys other than AlScN, 57% on 4 values (mark 30%), which misses; their gain in d33, 37% on 6 changes with doping (mark 50%); wurtzites' optical permittivity, 12% on 11 values (mark 10%) and 37% on 5 changes with doping (mark 50%), which misses.", "For ZnO and its alloys alone, the sizes were off by these amounts: static permittivity +12 to +18% (2 values); constants e +9 to +43% (3 values); constants d +71 to +122% (2 values); stiffness −19 to +14% (5 values); optical permittivity +13 to +20% (7 values).", "Most alloys' measured values are films' or resonators', and laboratories differ by up to about half, so that error may not all be the method's. Strained films, GaN's piezoelectric constants and hosts other than AlN, GaN and ZnO weren't checked against measurements.", "Against denser k-meshes, in three alloys, the semilocal permittivities, stiffnesses and e33 moved by 0.2% at most, and the shears' e by under 2%.", "In 8 polar cells VASP, along our DFT code's patterns of shifts, differed on average by 12.6% in the ions' part of ε33, 1.2% in e33 and 0.3% in C33.", "In 12 nitride alloys, the standard deviation between two or three quasi-random arrangements was 0 to 8% in e33, 1 to 12% in d33f and 0 to 5% in ε33."], "phases": {"wurtzite": {"static_permittivity_33": {"r²SCAN+rVV10": 9.34, "r²SCAN": 9.47, "PBEsol": 10.4, "LDA": 9.74}, "static_permittivity_11": {"r²SCAN+rVV10": 8.41, "r²SCAN": 8.48, "PBEsol": 9.41, "LDA": 8.87}, "optical_permittivity_33": {"r²SCAN+rVV10": 4.29, "r²SCAN": 4.24, "PBEsol": 4.97, "LDA": 4.82}, "optical_permittivity_11": {"r²SCAN+rVV10": 4.19, "r²SCAN": 4.15, "PBEsol": 4.85, "LDA": 4.71}, "e33_C_per_m2": {"r²SCAN+rVV10": 1.33, "r²SCAN": 1.26, "PBEsol": 1.21, "LDA": 1.3}, "e31_C_per_m2": {"r²SCAN+rVV10": -0.72, "r²SCAN": -0.69, "PBEsol": -0.69, "LDA": -0.73}, "e15_C_per_m2": {"r²SCAN+rVV10": -0.54, "r²SCAN": -0.51, "PBEsol": -0.51, "LDA": -0.54}, "d33f_pm_per_V": {"r²SCAN+rVV10": 6.42, "r²SCAN": 6.13, "PBEsol": 5.96, "LDA": 5.83}, "e31f_C_per_m2": {"r²SCAN+rVV10": -1.49, "r²SCAN": -1.39, "PBEsol": -1.35, "LDA": -1.46}, "thickness_coupling_kt2_percent": {"r²SCAN+rVV10": 9.3, "r²SCAN": 8.4, "PBEsol": 7.3, "LDA": 8.1}, "C33_GPa": {"r²SCAN+rVV10": 207, "r²SCAN": 206, "PBEsol": 204, "LDA": 223}, "C11_GPa": {"r²SCAN+rVV10": 199, "r²SCAN": 198, "PBEsol": 192, "LDA": 209}, "C12_GPa": {"r²SCAN+rVV10": 131, "r²SCAN": 127, "PBEsol": 122, "LDA": 137}, "C13_GPa": {"r²SCAN+rVV10": 119, "r²SCAN": 114, "PBEsol": 111, "LDA": 125}, "C44_GPa": {"r²SCAN+rVV10": 32, "r²SCAN": 34, "PBEsol": 32, "LDA": 34}, "sound_speed_along_c_km_per_s": {"r²SCAN+rVV10": 6.44, "r²SCAN": 6.42, "PBEsol": 6.34, "LDA": 6.53}, "gap_eV": {"r²SCAN+rVV10": 1.44, "r²SCAN": 1.49, "PBEsol": 0.96, "LDA": 1.05, "HSE06": 2.77}, "lattice_constants_A": {"r²SCAN+rVV10": [3.238, 5.27], "r²SCAN": [3.249, 5.285], "PBEsol": [3.24, 5.289], "LDA": [3.198, 5.226]}, "what_explains_them_in_r²SCAN+rVV10": {"c_over_a": 1.627, "mean_u": 0.3774, "least_and_most_buckling_of_a_column_A": [0.52, 0.69], "volume_per_cation_site_A3": 23.93, "density_g_per_cm3": 5.5, "by_element": {"Zn": {"coordination": 4.0, "bond_A": 1.965, "bader_charge_e": 1.28, "born_charge_11_33_e": [2.06, 2.12], "shift_against_O_pm_per_MV_per_cm": 0.3, "shift_against_O_pm_per_percent_of_strain": 1.14}, "Ca": {"coordination": 4.0, "bond_A": 2.19, "bader_charge_e": 1.53, "born_charge_11_33_e": [2.29, 2.34], "shift_against_O_pm_per_MV_per_cm": 0.46, "shift_against_O_pm_per_percent_of_strain": 3.89}, "O": {"coordination": 3.9, "bond_A": 1.973, "bader_charge_e": -1.3, "born_charge_11_33_e": [-2.08, -2.14]}}, "mean_stress_in_the_plane_GPa": -1.9, "effective_polar_frequency_11_33_per_cm": [407, 384], "ions'_part_of_the_permittivity_33": {"linear": 5.05, "between fields of ±1 MV/cm": 5.05}, "with_the_ions_clamped": {"e33_C_per_m2": -0.67, "C33_GPa": 305}, "ions'_part_of_e33_C_per_m2": {"linear": 2.0, "between strains of ±0.5%": 2.0}}}}, "changes": {"from": "ZnO with Ca on 8.33% of the cation sites, as a (0001) film at 0% biaxial strain", "the wurtzite phase's static permittivity along c": {"r²SCAN+rVV10": -0.32, "r²SCAN": -0.31, "PBEsol": -0.31, "LDA": -0.3, "methods_agree_on_the_sign": "yes"}, "the wurtzite phase's e33, in C/m²": {"r²SCAN+rVV10": -0.17, "r²SCAN": -0.17, "PBEsol": -0.17, "LDA": -0.17, "methods_agree_on_the_sign": "yes"}, "the wurtzite phase's d33 with its plane clamped, in pm/V": {"r²SCAN+rVV10": -1.7, "r²SCAN": -1.61, "PBEsol": -1.57, "LDA": -1.52, "methods_agree_on_the_sign": "yes"}, "the wurtzite phase's thickness coupling kt², in %": {"r²SCAN+rVV10": -3.2, "r²SCAN": -3.0, "PBEsol": -2.6, "LDA": -2.7, "methods_agree_on_the_sign": "yes"}, "the wurtzite phase's C33, in GPa": {"r²SCAN+rVV10": 22, "r²SCAN": 21, "PBEsol": 20, "LDA": 23, "methods_agree_on_the_sign": "yes"}}, "r²SCAN+rVV10_structure_of_the_wurtzite_phase": {"cell_A": [[9.715, 0.0, 0.0], [0.0, 11.218, 0.0], [0.0, 0.0, 10.541]], "fractional_positions": {"Zn": "0.9991 0.0028 0.9990; 0.1654 0.2503 0.9968; 0.0023 0.1681 0.2521; 0.1585 0.4154 0.2450; 0.9939 0.9994 0.5005; 0.1602 0.2516 0.5025; 0.9999 0.1676 0.7486; 0.1645 0.4182 0.7548; 0.9983 0.5008 0.9988; 0.1647 0.7490 0.9980; 0.0021 0.6671 0.2503; 0.1606 0.9156 0.2435; 0.9927 0.4985 0.5020; 0.1583 0.7532 0.4998; 0.0011 0.6645 0.7484; 0.1621 0.9157 0.7562; 0.3323 0.0002 0.0033; 0.5011 0.2459 0.0056; 0.3288 0.1718 0.2473; 0.5062 0.4090 0.2480; 0.5061 0.2456 0.4954; 0.3305 0.1610 0.7537; 0.3308 0.5024 0.0148; 0.4972 0.7513 0.9916; 0.3298 0.6776 0.2478; 0.5012 0.9210 0.2431; 0.5047 0.7538 0.5088; 0.3277 0.6690 0.7515; 0.5010 0.9174 0.7549; 0.6688 0.0011 0.9988; 0.8336 0.2488 0.0002; 0.6708 0.1640 0.2502; 0.8370 0.4110 0.2505; 0.6739 0.9968 0.4996; 0.8331 0.2483 0.4999; 0.6687 0.1595 0.7483; 0.8388 0.4139 0.7516; 0.6699 0.4982 0.0018; 0.8379 0.7529 0.9957; 0.8390 0.9212 0.2487; 0.6757 0.4979 0.5057; 0.8361 0.7501 0.5056; 0.6714 0.6696 0.7519; 0.8364 0.9178 0.7502", "Ca": "0.3335 0.9990 0.4936; 0.4989 0.4113 0.7554; 0.3293 0.5035 0.4796; 0.6664 0.6709 0.2505", "O": "0.0006 0.0060 0.1847; 0.1640 0.2515 0.1832; 0.9983 0.1641 0.4395; 0.1422 0.4086 0.4292; 0.0009 0.0018 0.6881; 0.1680 0.2510 0.6911; 0.9997 0.1679 0.9355; 0.1681 0.4187 0.9433; 0.9962 0.5023 0.1855; 0.1630 0.7503 0.1838; 0.9974 0.6631 0.4383; 0.1459 0.9118 0.4284; 0.0005 0.4989 0.6888; 0.1633 0.7528 0.6875; 0.0005 0.6654 0.9349; 0.1655 0.9169 0.9432; 0.3298 0.0032 0.1935; 0.5020 0.2431 0.1912; 0.3300 0.1861 0.4322; 0.5210 0.4093 0.4367; 0.3304 0.9946 0.7032; 0.4991 0.2280 0.6809; 0.3334 0.1670 0.9412; 0.4965 0.4162 0.9638; 0.3340 0.5022 0.2072; 0.4846 0.7604 0.1756; 0.3337 0.6941 0.4336; 0.5208 0.9098 0.4282; 0.3188 0.5074 0.6887; 0.4995 0.7497 0.6966; 0.3308 0.6641 0.9396; 0.5004 0.9203 0.9413; 0.6706 0.9998 0.1852; 0.8357 0.2465 0.1871; 0.6715 0.1612 0.4370; 0.8335 0.4122 0.4371; 0.6682 0.9942 0.6872; 0.8319 0.2484 0.6881; 0.6668 0.1677 0.9362; 0.8344 0.4145 0.9382; 0.6712 0.4863 0.1860; 0.8509 0.7602 0.1805; 0.6682 0.6652 0.4593; 0.8349 0.9122 0.4358; 0.6825 0.5058 0.6911; 0.8374 0.7524 0.6923; 0.6683 0.6666 0.9426; 0.8343 0.9193 0.9363"}}, "run_times": ["one phase's search with PET-MAD, and its r²SCAN+rVV10 relaxations in our DFT code, 2 runs (96 atoms): 113 to 169 s each on 4 vCPUs (AMD EPYC).", "one phase's r²SCAN+rVV10 relaxations in our DFT code as a clamped film, with starts and steps from PET-MAD (96 atoms): 115 s on 8 vCPUs (AMD EPYC).", "r²SCAN+rVV10 relaxations and responses to fields and strains, for 1 phase, in our DFT code (96 atoms): 109 s on one H100.", "the phases relaxed again in r²SCAN, in our DFT code, with steps from PET-MAD (96 atoms): 127 s on 8 vCPUs (Intel Xeon).", "r²SCAN relaxations and responses to fields and strains, for 1 phase, in our DFT code (96 atoms): 75 s on one H100.", "the phases relaxed again in PBEsol, in our DFT code, with steps from PET-MAD (96 atoms): 72 s on 8 vCPUs (Intel Xeon).", "PBEsol relaxations and responses to fields and strains, for 1 phase, in our DFT code (96 atoms): 68 s on one H100.", "the phases relaxed again in LDA, in our DFT code, with steps from PET-MAD (96 atoms): 169 s on 8 vCPUs (Intel Xeon).", "LDA relaxations and responses to fields and strains, for 1 phase, in our DFT code (96 atoms): 58 s on one H100.", "HSE06 single points in our DFT code, with a search for lower electronic states (96 atoms): 12 s on one H100."]}